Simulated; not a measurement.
{"formula": "Hf2S3", "space_group": "R-3", "property": "relaxed structure and formation energy", "method": {"name": "r²SCAN", "program": "dft", "known_error": "On compounds other than oxides and halides in our tests, it missed measured formation enthalpies by 0.06 eV per atom and volumes by 1.6% on average. Its competing phases and elements may have used any of our builds. Put on one zero, their energies agreed within 0.13 meV per atom in nine of ten, but about one magnetic run in fifty ended in another state."}, "notes": ["A learned potential took the relaxation's first steps, and DFT finished it. No distortion of lower symmetry was looked for, except any that an order of spins or orbitals brings, so the crystal may be unstable against one.", "The values with spin–orbit coupling rest on a further run, with no atom moved. All the others leave it out.", "The hull is built from a list of measured and predicted phases of these elements, in the same method. Most of those were relaxed by a learned potential and then loosely by DFT, which in a few left the potential's cell as it was.", "In our tests the cohesive energies of 22 transition metals missed by 0.4 eV per atom on average, and a compound carries its elements' errors in proportion.", "The states at the Fermi level are averaged over about 0.1 eV.", "A label such as Hf1 counts that element's sites, in the structure's order.", "The formation energy is relative to hcp Hf and orthorhombic S₈."], "structure": {"cell": {"a": 6.194, "c": 18.308}, "sites": [["Hf", "3a", 0, 0, 0], ["Hf", "3b", 0, 0, 0.5], ["Hf", "6c", 0, 0, 0.1685], ["S", "18f", 0.0025, 0.3375, 0.2506]], "relaxed_in": "r²SCAN", "before_relaxation": {"source": "a guess, made by putting other elements into another crystal's structure, and relaxing or resizing it with learned potentials", "space_group": "R-3", "cell": {"a": 6.189, "c": 18.521}, "sites": [["Hf", "3a", 0, 0, 0], ["Hf", "3b", 0, 0, 0.5], ["Hf", "6c", 0, 0, 0.1688], ["S", "18f", 0.0008, 0.3376, 0.25]]}}, "values": {"formation_energy_eV_per_atom": -1.722, "energy_above_hull_meV_per_atom": 43, "cohesive_energy_eV_per_atom": 6.04, "band_gap_eV": 0.0, "states_at_fermi_level_per_eV_per_atom": 0.34, "unenhanced_sommerfeld_coefficient_mJ_per_K2_per_mol_of_atoms": 0.79, "density_g_per_cm3": 7.42, "volume_Å3_per_atom": 20.28, "magnetic_order": "none", "formation_energy_with_spin_orbit_eV_per_atom": -1.718, "band_gap_with_spin_orbit_eV": 0.0, "states_at_fermi_level_with_spin_orbit_per_eV_per_atom": 0.34, "dimensions_of_bonding": 3, "is_polar": false, "nearest_neighbours_Å": {"Hf–S": 2.56}, "neighbours": {"Hf1": "6 S at 2.56 Å and 2 Hf at 3.08 Å [HfS₆ octahedron]", "Hf2": "6 S at 2.56 Å [HfS₆ octahedron]", "Hf3": "6 S (3 at 2.57 and 3 at 2.60 Å) and 1 Hf at 3.08 Å [HfS₆ octahedron]", "S": "4 Hf (2 at 2.56, 1 at 2.57 and 1 at 2.60 Å)"}, "lowest_mixture_of_other_formulas": [{"formula": "Hf5S8", "space_group": "R-3m", "share_of_atoms": 0.867, "formation_energy_eV_per_atom": -1.776, "structure_is_by_analogy": true}, {"formula": "HfS", "space_group": "P-6m2", "share_of_atoms": 0.133, "formation_energy_eV_per_atom": -1.689, "structure_is_from": "the Materials Project"}], "energy_above_that_mixture_meV_per_atom": 43}, "notes_on_the_results": {"notes": ["Through its 6 S, Hf1 shares faces with 2 Hf, and corners with 12 Hf (Hf–S–Hf 132 to 133°). Through its 6 S, Hf2 shares edges with 6 Hf, and corners with 6 Hf (Hf–S–Hf 133°). Through its 6 S, Hf3 shares a face with 1 Hf, edges with 6 Hf, and corners with 3 Hf (Hf–S–Hf 132°).", "Another structure of this formula, one built by analogy with a form of Hf₂Se₃, in space group Cc, lies 40 meV per atom below the crystal. That structure has a formation energy of −1.762 eV per atom and 19.9 Å³ per atom, and is listed with 20 atoms in its primitive cell. On its own mesh of k-points, that structure's gap is zero in r²SCAN.", "The relaxed crystal is itself among the listed phases, one built by analogy with a form of Hf₂Te₃.", "No lower state came from starting with parallel or opposed spins."]}, "run_times": {"relaxation_and_ground_state": ["The learned potential PET-MAD, first guess at the structure, which DFT may not use (10 atoms): 11 s on 4 vCPUs (Intel Xeon).", "r²SCAN single point, 3 runs (10 atoms): from 10 s (196 k-points, light settings) to 16 s (196 k-points, spin-polarised, light settings) on 4 vCPUs (AMD EPYC), summing to 37 s.", "r²SCAN single point (10 atoms, 448 k-points): 8 s on 16 vCPUs (AMD EPYC).", "r²SCAN relaxation (10 atoms, 200 k-points, 5 steps): 10 s on 16 vCPUs (AMD EPYC).", "r²SCAN single point, 4 runs (10 atoms, 196 k-points, spin-polarised, light settings): 15 to 22 s each on 4 vCPUs (AMD EPYC), summing to 70 s.", "r²SCAN single point, 3 runs (20 atoms, 98 k-points, spin-polarised, light settings): 10 to 13 s each on 16 vCPUs (AMD EPYC), summing to 36 s.", "r²SCAN single point with band energies (10 atoms, 245 k-points, bands at 246 k-points): 17 s on 16 vCPUs (AMD EPYC).", "r²SCAN single point with density of states (10 atoms, 100 k-points, 800-point k-mesh for the density of states): 10 s on 16 vCPUs (AMD EPYC).", "r²SCAN+SOC single point with density of states (10 atoms, 100 k-points, 800-point k-mesh for the density of states): 25 s on 16 vCPUs (AMD EPYC).", "Together these used 36 vCPU-minutes."]}}